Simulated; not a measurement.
{"formula": "ThV4O12", "space_group": "I4_1/acd", "property": "relaxed structure and formation energy", "method": {"name": "r²SCAN", "program": "our DFT code", "known_error": "On oxides and halides in our tests, it missed measured formation enthalpies by 0.07 eV per atom and volumes by 1% on average. Its competing phases and elements may have used any of our builds. Put on one zero, their energies agreed within 0.13 meV per atom in nine of ten, but about one magnetic run in fifty ended in another state."}, "notes": ["A learned potential took the relaxation's first steps, and DFT finished it. No distortion of lower symmetry was looked for, except any that an order of spins or orbitals brings, so the crystal may be unstable against one.", "The values with spin–orbit coupling rest on a further run, with no atom moved. All the others leave it out. In our tests on ThN and ThTe, the coupling raised the formation energy by 0.01 eV per atom in our DFT code, but by 0.06 and 0.03 in VASP.", "The hull is built from a list of measured and predicted phases of these elements, in the same method. Most of those were relaxed by a learned potential and then loosely by DFT, which in a few left the potential's cell as it was.", "In our tests the cohesive energies of 22 transition metals missed by 0.4 eV per atom on average, and a compound carries its elements' errors in proportion.", "In our tests the cohesive energies of Th to Cm missed by up to 1 eV per atom.", "A label such as O1 counts that element's sites, in the structure's order.", "The formation energy is relative to fcc Th, bcc V and O₂ molecules.", "The relaxed crystal is itself among the listed phases, one from the Materials Project.", "Thorium has no stable isotope, so this crystal is radioactive.", "In our tests on thirteen oxides of pentavalent V, the gap in r²SCAN was from 13% narrower than the measured one to 30% wider, and more often wider."], "values": {"formation_energy_eV_per_atom": -2.83, "energy_above_hull_meV_per_atom": 0, "cohesive_energy_eV_per_atom": 6.28, "band_gap_eV": 3.12, "gap_is_direct": true, "least_direct_gap_eV": 3.12, "density_g_per_cm3": 3.87, "volume_Å3_per_atom": 15.85, "magnetic_order": "none", "formation_energy_with_spin_orbit_eV_per_atom": -2.831, "band_gap_with_spin_orbit_eV": 3.11, "least_direct_gap_with_spin_orbit_eV": 3.13, "dimensions_of_bonding": 3, "is_polar": false, "nearest_neighbours_Å": {"V–O": 1.64, "Th–O": 2.39}, "neighbours": {"Th": "8 O (4 at 2.39 and 4 at 2.41 Å) [ThO₈ triangular dodecahedron]", "V": "4 O (1 at 1.64, 1 at 1.66 and 2 at 1.77 Å) [VO₄ tetrahedron]", "O1": "2 V at 1.77 Å (154° apart)", "O2": "2 V at 1.77 Å (156° apart)", "O3": "1 V at 1.66 Å and 1 Th at 2.39 Å", "O4": "1 V at 1.64 Å and 1 Th at 2.41 Å"}, "shortest_distances_of_other_pairs_Å": {"V–V": 3.45, "Th–V": 3.97}, "lowest_mixture_of_other_formulas": [{"formula": "ThV2O7", "space_group": "Pnma", "share_of_atoms": 0.588, "formation_energy_eV_per_atom": -3.035, "structure_is_from": "the Materials Project"}, {"formula": "V2O5", "space_group": "P4/n", "share_of_atoms": 0.412, "formation_energy_eV_per_atom": -2.478, "structure_is_from": "our own calculations"}], "energy_above_that_mixture_meV_per_atom": -25}, "structure": {"origin_choice": 2, "cell": {"a": 8.612, "c": 29.056}, "sites": [["Th", "8b", 0, 0.25, 0.125], ["V", "32g", 0.1413, 0.108, 0.45], ["O", "16d", 0, 0.25, 0.2865], ["O", "16e", 0.3153, 0, 0.25], ["O", "32g", 0.0596, 0.0543, 0.0692], ["O", "32g", 0.0708, 0.0062, 0.6601]], "relaxed_in": "r²SCAN", "before_relaxation": {"source": "a calculated one from the Materials Project", "space_group": "I4_1/a", "origin_choice": 2, "cell": {"a": 8.723, "c": 29.476}, "sites": [["Th", "8e", 0, 0.25, 0.3746], ["V", "16f", 0.1398, 0.1059, 0.1998], ["V", "16f", 0.1419, 0.1069, 0.5504], ["O", "8e", 0, 0.25, 0.0372], ["O", "8e", 0, 0.25, 0.5396], ["O", "16f", 0.0606, 0.4454, 0.4295], ["O", "16f", 0.0656, 0.0526, 0.9297], ["O", "16f", 0.0663, 0.4904, 0.8396], ["O", "16f", 0.0746, 0.0132, 0.3392], ["O", "16f", 0.1828, 0.4953, 0.7506]]}}, "notes_on_the_results": {"notes": ["The crystal's relaxation began in space group I4_1/a with 68 atoms in the primitive cell, and ended within 0.03 Å of the higher symmetry of space group I4_1/acd.", "Through its 8 O, Th shares corners with 8 V. Through its 4 O, V shares corners with 2 Th and 2 V (V–O–V 154 to 156°).", "The V₂O₅ in the mixture lies 12 meV per atom below a measured form, which is in space group Pmmn (COD 2020756).", "No other structure of this formula was found to lie lower.", "No moments survive from a start with parallel spins.", "The band gap is direct, at a point near k = (0.33, 0, 1). The valence bands are as high at Γ, to within 0.01 eV. Here k is in the reciprocal axes of the conventional cell."]}, "run_times": {"relaxation_and_ground_state": ["The learned potential PET-OMat, first guess at the structure, which DFT may not use (68 atoms): 12 s on 4 vCPUs (Intel Xeon).", "Our DFT code, r²SCAN single point, 2 runs (68 atoms): 11 s (9 k-points, spin-polarised) and 13 s (36 k-points) on 16 vCPUs.", "Our DFT code, r²SCAN single point (68 atoms, 9 k-points): 18 s on 4 vCPUs (Intel Xeon).", "Our DFT code, r²SCAN relaxation (68 atoms, 9 k-points, 9 steps): 24 s on 16 vCPUs (AMD EPYC).", "Our DFT code, r²SCAN single point with band energies, 2 runs (68 atoms, 9 k-points): 16 s (bands at 16 k-points) and 30 s (bands at 32 k-points) on 16 vCPUs (AMD EPYC).", "Our DFT code, r²SCAN+SOC single point with band energies (68 atoms, 9 k-points, bands at 9 k-points): 60 s on 16 vCPUs (AMD EPYC).", "Together these used 43 vCPU-minutes."]}}